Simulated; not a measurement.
{"formula": "Sr2Pt4Sn3Ge", "space_group": "P-4m2", "property": "relaxed structure and formation energy", "method": {"name": "r²SCAN", "program": "our DFT code", "known_error": "On alloys and other crystals with few anions or none in our tests, it missed measured formation enthalpies by 0.05 eV per atom and volumes by 1.5% on average. Its competing phases and elements may have used any of our builds. Put on one zero, their energies agreed within 0.13 meV per atom in nine of ten, but about one magnetic run in fifty ended in another state."}, "notes": ["A learned potential took the relaxation's first steps, and DFT finished it. No distortion of lower symmetry was looked for, except any that an order of spins or orbitals brings, so the crystal may be unstable against one.", "The values with spin–orbit coupling rest on a further run, with no atom moved. All the others leave it out. In our tests on six compounds, our DFT code and VASP differed by 0.01 eV per atom on average in the coupling's effect on the formation energy.", "The hull is built from a list of measured and predicted phases of these elements, in the same method. Most of those were relaxed by a learned potential and then loosely by DFT, which in a few left the potential's cell as it was.", "In our tests the cohesive energies of 22 transition metals missed by 0.4 eV per atom on average, and a compound carries its elements' errors in proportion.", "The states at the Fermi level are averaged over about 0.1 eV.", "A label such as Pt1 counts that element's sites, in the structure's order.", "The formation energy is relative to fcc Sr (ferromagnetic in r²SCAN, unlike the real metal; the moments lower that metal by about 8 meV per Sr atom), fcc Pt, grey Sn and diamond Ge.", "Our list of phases has no other structure of this formula, so none was compared.", "r²SCAN puts grey tin, the reference for Sn, about 0.1 eV per atom too far below white tin, the metal (against the real difference in Mehl et al., arXiv:2010.07168). So a metal's formation energy can be about 0.1 eV too high for each Sn atom, as our fit to measured intermetallics also finds, with a wide scatter. That changes its energy above the hull only where elemental Sn is a competing phase."], "structure": {"cell": {"a": 4.622, "c": 10.501}, "sites": [["Sr", "2g", 0, 0.5, 0.2519], ["Pt", "1a", 0, 0, 0], ["Pt", "1b", 0.5, 0.5, 0], ["Pt", "2g", 0, 0.5, 0.6186], ["Sn", "1c", 0.5, 0.5, 0.5], ["Sn", "2g", 0, 0.5, 0.8727], ["Ge", "1d", 0, 0, 0.5]], "relaxed_in": "r²SCAN", "before_relaxation": {"source": "a calculated one from the Alexandria database", "space_group": "P-4m2", "cell": {"a": 4.636, "c": 10.703}, "sites": [["Sr", "2g", 0, 0.5, 0.2526], ["Pt", "1a", 0, 0, 0], ["Pt", "1b", 0.5, 0.5, 0], ["Pt", "2g", 0, 0.5, 0.6217], ["Sn", "1c", 0.5, 0.5, 0.5], ["Sn", "2g", 0, 0.5, 0.8723], ["Ge", "1d", 0, 0, 0.5]]}}, "values": {"formation_energy_eV_per_atom": -0.823, "energy_above_hull_meV_per_atom": 38, "cohesive_energy_eV_per_atom": 4.82, "band_gap_eV": 0.0, "states_at_fermi_level_per_eV_per_atom": 0.43, "unenhanced_sommerfeld_coefficient_mJ_per_K2_per_mol_of_atoms": 1.01, "density_g_per_cm3": 10.25, "volume_Å3_per_atom": 22.43, "magnetic_order": "none", "formation_energy_with_spin_orbit_eV_per_atom": -0.794, "band_gap_with_spin_orbit_eV": 0.0, "states_at_fermi_level_with_spin_orbit_per_eV_per_atom": 0.44, "dimensions_of_bonding": 3, "is_polar": false, "nearest_neighbours_Å": {"Pt–Ge": 2.63, "Pt–Sn": 2.63, "Sr–Sn": 3.48}, "neighbours": {"Sr": "6 Sn (2 at 3.48 and 4 at 3.52 Å), 2 Ge at 3.48 Å and 8 Pt (4 at 3.51 and 4 at 3.54 Å) [1 more Sn at 3.98 Å]", "Pt1 and Pt2": "4 Sn at 2.67 Å, 4 Pt at 3.27 Å and 4 Sr at 3.51 Å", "Pt3": "3 Sn (2 at 2.63 and 1 at 2.67 Å), 2 Ge at 2.63 Å and 4 Sr at 3.54 Å", "Sn1": "4 Pt at 2.63 Å, 4 Ge at 3.27 Å and 4 Sr at 3.48 Å", "Sn2": "5 Pt at 2.67 Å and 4 Sr at 3.52 Å [1 more Sr at 3.98 Å]", "Ge": "4 Pt at 2.63 Å, 4 Sn at 3.27 Å and 4 Sr at 3.48 Å"}, "lowest_mixture_of_other_formulas": [{"formula": "SrPt2Sn2", "space_group": "P2_1/m", "share_of_atoms": 0.75, "formation_energy_eV_per_atom": -0.862, "structure_is_from": "OQMD"}, {"formula": "SrPt2Ge2", "space_group": "P2_1/c", "share_of_atoms": 0.25, "formation_energy_eV_per_atom": -0.858, "structure_is_by_analogy": true}], "energy_above_that_mixture_meV_per_atom": 38}, "notes_on_the_results": {"notes": ["No lower state came from starting with parallel or opposed spins."]}, "run_times": {"relaxation_and_ground_state": ["The learned potential PET-MAD, first guess at the structure, which DFT may not use (10 atoms): 17 s on 4 vCPUs (AMD EPYC).", "Our DFT code, r²SCAN single point, 8 runs: from 14 s (10 atoms, 144 k-points, light settings) to 54 s (20 atoms, 72 k-points, spin-polarised, light settings) on 4 vCPUs (AMD EPYC), summing to 3.7 min.", "Our DFT code, r²SCAN single point, 2 runs (20 atoms, 72 k-points, spin-polarised, light settings): 23 to 25 s each on 16 vCPUs (AMD EPYC).", "Our DFT code, r²SCAN relaxation (10 atoms, 192 k-points, 5 steps): 14 s on 16 vCPUs (AMD EPYC).", "Our DFT code, r²SCAN single point with band energies (10 atoms, 196 k-points, bands at 121 k-points): 16 s on 16 vCPUs (AMD EPYC).", "Our DFT code, r²SCAN single point with density of states (10 atoms, 147 k-points, 1,176-point k-mesh for the density of states): 16 s on 16 vCPUs (AMD EPYC).", "Our DFT code, r²SCAN+SOC single point with density of states (10 atoms, 147 k-points, 1,176-point k-mesh for the density of states): 46 s on 16 vCPUs (AMD EPYC).", "Together these used 53 vCPU-minutes."]}}